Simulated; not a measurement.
{"formula": "LiPu4O12", "space_group": "P-1", "property": "orbital make-up of the electronic states", "method": {"name": "r²SCAN+U (U = 1 eV on Pu), with Löwdin's projections of the states", "program": "dft", "known_error": "We haven't tested it with a U on an f shell, and without a U another choice of orbitals often changes a share by 10 to 60% of itself, and typically moves a centre by 0.1 eV, or by 0.3 for an early metal's d and 0.7 for a metal's p."}, "notes": ["The DFT code projects the states on free atoms' orbitals, made orthogonal by Löwdin's method, and our own script averages over energy, so counts and shares are approximate.", "A shell's centre is the mean energy of the middle 80% of its filled states, over all its element's atoms, and its marks are the means around their 10% and 90% points. Its count includes its share of the bonds, so a formally empty shell has one too.", "What a shell has below the lowest energy that is counted, as in the 2s bands of N, O and F, is left out, so its count can be short.", "Energies are from the valence-band top, and states are counted down to −12 eV. A shell may have gaps between its marks, so its centre is a mean and needn't be a level. Weight in a distant band can pull a mark far out, and the centre too.", "The U lowers the filled states of the shell that it acts on and raises the empty ones, so these figures depend on its size.", "In reality the 5f states of Pu are much changed by spin–orbit coupling and by correlation, which are left out, so their figures are only a rough guide.", "The shares of the highest filled and the lowest empty state are means over any states that are degenerate with them. Those within 0.3 eV can differ, since a flatter band nearby can outweigh that state.", "The rest of the states lies in shells that aren't named, such as most elements' outer s, or in no orbital, as between the atoms. Most metals' empty p shells aren't projected on, so their neighbours' counts and shares take in part of that weight.", "The d shell of Pu is wide enough to take in part of the neighbours' states, so its weight in the filled states can be too high.", "The remaining notes are on the crystal's structure and ground state.", "With spin–orbit coupling a gap in r²SCAN+U is usually too narrow, so it needn't be nearer the real one than the gap without.", "r²SCAN+U can choose the wrong magnetic order, or give one to a crystal that really has none.", "With a U, an order of the f orbitals can distort a crystal far more than it really does."], "caution": "The crystal's structure or ground state is in some doubt; see the notes after the results.", "structure": {"cell": {"a": 6.715, "b": 7.044, "c": 7.059, "alpha": 110.18, "beta": 108.71, "gamma": 107.96}, "sites": [["Li", "1a", 0, 0, 0], ["Pu", "1b", 0, 0, 0.5], ["Pu", "1c", 0, 0.5, 0], ["Pu", "1d", 0.5, 0, 0], ["Pu", "1h", 0.5, 0.5, 0.5], ["O", "2i", 0.0229, 0.7451, 0.3367], ["O", "2i", 0.1674, 0.3875, 0.153], ["O", "2i", 0.1946, 0.002, 0.8397], ["O", "2i", 0.3197, 0.2192, 0.4678], ["O", "2i", 0.3499, 0.8165, 0.1057], ["O", "2i", 0.3864, 0.6435, 0.6785]], "relaxed_in": "r²SCAN+U (U = 1 eV on Pu)", "starting_structure": "a calculated one from the Alexandria database"}, "values": {"filled_shells": {"Pu 6d": {"electrons_per_atom": 1.4, "centre_eV": -4.0, "lower_mark_eV": -5.1, "upper_mark_eV": -2.5}, "Pu 5f": {"electrons_per_atom": 4.8, "centre_eV": -1.98, "lower_mark_eV": -3.9, "upper_mark_eV": -0.5}, "O 2p": {"electrons_per_atom": 4.4, "centre_eV": -3.16, "lower_mark_eV": -4.8, "upper_mark_eV": -1.4}}, "shares_within_0.3_eV_of_the_valence_band_top_percent": {"Pu 5f": 54, "O 2p": 41, "Pu 6d": 1, "the rest": 4}, "shares_within_0.3_eV_of_the_conduction_band_bottom_percent": {"Pu 5f": 79, "O 2p": 17, "Pu 6d": 1, "the rest": 3}, "shares_of_the_highest_filled_state_percent": {"Pu 5f": 50, "O 2p": 45, "Pu 6d": 1, "the rest": 4}, "shares_of_the_lowest_empty_state_percent": {"Pu 5f": 81, "O 2p": 15, "Pu 6d": 1, "the rest": 3}}, "ground_state": {"method": "r²SCAN+U", "program": "dft", "energy_above_hull_meV_per_atom": 164, "magnetic_order": "antiferromagnetic"}, "notes_on_the_results": {"notes": ["The remaining notes are on the crystal's structure and ground state.", "The crystal's relaxation began in space group Immm with 17 atoms in the primitive cell, and didn't keep that symmetry.", "The ground state's moments on plutonium are the spins alone, without the orbital moments that spin–orbit coupling brings. The real moments on plutonium, and their order, may be quite different, or they may vanish.", "The electrons with a U may settle in several states, and this is the lowest that a search found in this cell.", "The ground state's band edges weren't searched for again with spin–orbit coupling, so its gap with that may be too wide."]}, "run_times": {"this_property": ["r²SCAN+U single point with density of states (34 atoms, 3×3×3 k-mesh, 7×7×7 k-mesh for the density of states, spin-polarised): 5.0 min on 16 vCPUs (Intel Xeon)."]}}